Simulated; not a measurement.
{"formula": "La2Pd4CuGa3", "space_group": "P-4m2", "property": "relaxed structure and formation energy", "method": {"name": "r²SCAN", "program": "dft", "known_error": "On alloys and other crystals with few anions or none in our tests, it missed measured formation enthalpies by 0.05 eV per atom and volumes by 1.5% on average. Its competing phases and elements may have used any of our builds. Put on one zero, their energies agreed within 0.13 meV per atom in nine of ten, but about one magnetic run in fifty ended in another state."}, "notes": ["A learned potential took the relaxation's first steps, and DFT finished it. No distortion of lower symmetry was looked for, except any that an order of spins or orbitals brings, so the crystal may be unstable against one.", "The hull is built from a list of measured and predicted phases of these elements, in the same method. Most of those were relaxed by a learned potential and then loosely by DFT, which in a few left the potential's cell as it was.", "In our tests the cohesive energies of 22 transition metals missed by 0.4 eV per atom on average, and a compound carries its elements' errors in proportion.", "The states at the Fermi level are averaged over about 0.1 eV.", "A label such as Pd1 counts that element's sites, in the structure's order.", "The formation energy is relative to double hcp La, fcc Pd (ferromagnetic in r²SCAN, unlike the real metal; the moments lower that metal by about 10 meV per Pd atom), fcc Cu and α-Ga.", "Our list of phases has no other structure of this formula, so none was compared."], "structure": {"cell": {"a": 4.358, "c": 10.175}, "sites": [["La", "2g", 0, 0.5, 0.2549], ["Pd", "1a", 0, 0, 0], ["Pd", "1b", 0.5, 0.5, 0], ["Pd", "2g", 0, 0.5, 0.6301], ["Cu", "1c", 0.5, 0.5, 0.5], ["Ga", "1d", 0, 0, 0.5], ["Ga", "2g", 0, 0.5, 0.8761]], "relaxed_in": "r²SCAN", "before_relaxation": {"source": "a calculated one from the Alexandria database", "space_group": "P-4m2", "cell": {"a": 4.36, "c": 10.391}, "sites": [["La", "2g", 0, 0.5, 0.2546], ["Pd", "1a", 0, 0, 0], ["Pd", "1b", 0.5, 0.5, 0], ["Pd", "2g", 0, 0.5, 0.6322], ["Cu", "1c", 0.5, 0.5, 0.5], ["Ga", "1d", 0, 0, 0.5], ["Ga", "2g", 0, 0.5, 0.8741]]}}, "values": {"formation_energy_eV_per_atom": -0.771, "energy_above_hull_meV_per_atom": 23, "cohesive_energy_eV_per_atom": 4.44, "band_gap_eV": 0.0, "states_at_fermi_level_per_eV_per_atom": 0.59, "unenhanced_sommerfeld_coefficient_mJ_per_K2_per_mol_of_atoms": 1.4, "density_g_per_cm3": 8.39, "volume_Å3_per_atom": 19.32, "magnetic_order": "none", "dimensions_of_bonding": 3, "is_polar": false, "nearest_neighbours_Å": {"Pd–Ga": 2.5, "Pd–Cu": 2.55, "La–Pd": 3.3}, "neighbours": {"La": "8 Pd (4 at 3.30 and 4 at 3.39 Å), 2 Cu at 3.31 Å and 6 Ga (2 at 3.31 and 4 at 3.36 Å)", "Pd1 and Pd2": "4 Ga at 2.52 Å, 4 Pd at 3.08 Å and 4 La at 3.39 Å [distorted cuboctahedron]", "Pd3": "3 Ga (1 at 2.50 and 2 at 2.55 Å), 2 Cu at 2.55 Å and 4 La at 3.30 Å", "Cu": "4 Pd at 2.55 Å, 4 Ga at 3.08 Å and 4 La at 3.31 Å", "Ga1": "4 Pd at 2.55 Å, 4 Cu at 3.08 Å and 4 La at 3.31 Å [distorted cuboctahedron]", "Ga2": "5 Pd (1 at 2.50 and 4 at 2.52 Å) and 4 La at 3.36 Å"}, "shortest_distances_of_other_pairs_Å": {"Ga–Ga": 3.98}, "lowest_mixture_of_other_formulas": [{"formula": "LaPd2Ga2", "space_group": "P4/nmm", "share_of_atoms": 0.5, "formation_energy_eV_per_atom": -0.87, "structure_is_from": "the Materials Project"}, {"formula": "LaPd2Ga", "space_group": "Pnma", "share_of_atoms": 0.4, "formation_energy_eV_per_atom": -0.898, "structure_is_from": "the Materials Project"}, {"formula": "Cu", "share_of_atoms": 0.1}], "energy_above_that_mixture_meV_per_atom": 23}, "notes_on_the_results": {"notes": ["No lower state came from starting with parallel or opposed spins."]}, "run_times": {"relaxation_and_ground_state": ["The learned potential PET-MAD, first guess at the structure, which DFT may not use (10 atoms): 21 s on 4 vCPUs (AMD EPYC).", "r²SCAN single point, 8 runs (10 atoms): from 12 s (196 k-points, light settings) to 25 s (432 k-points) on 4 vCPUs, summing to 2.6 min.", "r²SCAN single point, 4 runs (20 atoms, spin-polarised, light settings): from 11 s (98 k-points) to 49 s (96 k-points) on 16 vCPUs, summing to 99 s.", "r²SCAN relaxation (10 atoms, 196 k-points, 8 steps): 31 s on 4 vCPUs (AMD EPYC).", "r²SCAN relaxation (10 atoms, 432 k-points, 6 steps): 16 s on 16 vCPUs (AMD EPYC).", "r²SCAN single point with band energies (10 atoms, 256 k-points, bands at 126 k-points): 13 s on 16 vCPUs (AMD EPYC).", "Together these used 48 vCPU-minutes."]}}